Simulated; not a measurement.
{"formula": "K2ScCrO4", "space_group": "P2/m", "property": "band gap", "method": {"name": "HSE06, without phonons or spin–orbit coupling", "program": "dft", "known_error": "In our tests on 44 magnetic insulators of 3d metals, HSE06 missed the measured gap, mostly an edge of absorption, by 0.7 eV on average, and was usually too wide."}, "notes": ["Whether the gap is direct is judged in the zone of the magnetic cell, which is twice as large as the crystal's primitive cell and folds its bands.", "Excitations within a partly filled d shell can absorb light far below this gap.", "The remaining notes are on the crystal's structure and ground state.", "r²SCAN+U can choose the wrong magnetic order, or give one to a crystal that really has none."], "structure": {"cell": {"a": 5.404, "b": 3.141, "c": 6.313, "beta": 106.78}, "sites": [["K", "1a", 0, 0, 0], ["K", "1e", 0.5, 0.5, 0], ["Sc", "1f", 0, 0.5, 0.5], ["Cr", "1g", 0.5, 0, 0.5], ["O", "2m", 0.2342, 0, 0.677], ["O", "2n", 0.2851, 0.5, 0.3267]], "relaxed_in": "r²SCAN+U (U = 1 eV on Cr)", "starting_structure": "a calculated one from the Alexandria database"}, "values": {"band_gap_eV": 4.61, "gap_type": "indirect", "least_direct_gap_eV": 4.7, "sizes_of_the_largest_moments_within_atomic_spheres_μB": {"Cr": 2.54}}, "ground_state": {"method": "r²SCAN+U", "program": "dft", "energy_above_hull_meV_per_atom": 23, "band_gap_eV": 3.12, "magnetic_order": "antiferromagnetic"}, "run_times": {"this_property": ["HSE06 single point with band energies (16 atoms, 30 k-points, bands at 8 k-points, spin-polarised): 25 s on 16 vCPUs (AMD EPYC)."]}}